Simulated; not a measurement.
{"formula": "K2ZnP4O12", "space_group": "Cc", "property": "electric field gradients and quadrupole couplings", "method": {"name": "r²SCAN", "program": "dft", "known_error": "In our tests on 74 crystals, 83 quadrupole couplings of various elements lay typically 10% from the measured ones, and within 25% four times in five, though small ones can be far off."}, "notes": ["The gradients are for atoms at rest. Vzz is the tensor's principal value of largest size. A coupling is the size of eQVzz/h, for the isotope's tabulated quadrupole moment Q (Stone, IAEA, INDC(NDS)-0833, 2021). A site's number counts its element's sites in the structure's order.", "The remaining notes are on the crystal's structure and ground state.", "The gap in r²SCAN is typically 20 to 30% too narrow, by our tests."], "structure": {"cell": {"a": 11.106, "b": 12.519, "c": 7.651, "beta": 102.7}, "sites": [["K", "4a", 0, 0.1261, 0], ["K", "4a", 0.2001, 0.3655, 0.8337], ["Zn", "4a", 0.367, 0.1553, 0.1684], ["P", "4a", 0.0316, 0.1599, 0.494], ["P", "4a", 0.1867, 0.3114, 0.3394], ["P", "4a", 0.2587, 0.0736, 0.7567], ["P", "4a", 0.4795, 0.0765, 0.6011], ["O", "4a", 0.0019, 0.2368, 0.6282], ["O", "4a", 0.0834, 0.2216, 0.3407], ["O", "4a", 0.1016, 0.4115, 0.2581], ["O", "4a", 0.1482, 0.0897, 0.5868], ["O", "4a", 0.2382, 0.142, 0.9075], ["O", "4a", 0.2559, 0.3407, 0.5203], ["O", "4a", 0.2567, 0.2787, 0.2014], ["O", "4a", 0.27, 0.0444, 0.2788], ["O", "4a", 0.3737, 0.1234, 0.6909], ["O", "4a", 0.4379, 0.4161, 0.8983], ["O", "4a", 0.4673, 0.0411, 0.0743], ["O", "4a", 0.4893, 0.1489, 0.4497]], "relaxed_in": "r²SCAN", "starting_structure": "a calculated one from the Materials Project"}, "values": {"sites": {"K1": {"Vzz_1e21_V_per_m2": 1.76, "asymmetry": 0.18, "isotope": "39K", "quadrupole_coupling_size_MHz": 2.57, "highest_NQR_line_MHz": 1.29}, "K2": {"Vzz_1e21_V_per_m2": -2.58, "asymmetry": 0.79, "isotope": "39K", "quadrupole_coupling_size_MHz": 3.77, "highest_NQR_line_MHz": 2.07}, "Zn": {"Vzz_1e21_V_per_m2": 4.77, "asymmetry": 0.47, "Vzz_axis": "towards a neighbouring O", "isotope": "67Zn", "quadrupole_coupling_size_MHz": 14.1, "highest_NQR_line_MHz": 4.07}, "P1": {"Vzz_1e21_V_per_m2": -8.22, "asymmetry": 0.55}, "P2": {"Vzz_1e21_V_per_m2": -7.75, "asymmetry": 0.64}, "P3": {"Vzz_1e21_V_per_m2": -7.97, "asymmetry": 0.46}, "P4": {"Vzz_1e21_V_per_m2": -7.78, "asymmetry": 0.44}, "O1": {"Vzz_1e21_V_per_m2": 9.15, "asymmetry": 0.21, "isotope": "17O", "quadrupole_coupling_size_MHz": 5.66, "highest_NQR_line_MHz": 1.68}, "O2": {"Vzz_1e21_V_per_m2": 13.5, "asymmetry": 0.4, "isotope": "17O", "quadrupole_coupling_size_MHz": 8.36, "highest_NQR_line_MHz": 2.43}, "O3": {"Vzz_1e21_V_per_m2": 13.2, "asymmetry": 0.44, "isotope": "17O", "quadrupole_coupling_size_MHz": 8.2, "highest_NQR_line_MHz": 2.38}, "O4": {"Vzz_1e21_V_per_m2": 14.3, "asymmetry": 0.12, "isotope": "17O", "quadrupole_coupling_size_MHz": 8.87, "highest_NQR_line_MHz": 2.65}, "O5": {"Vzz_1e21_V_per_m2": 8.39, "asymmetry": 0.19, "isotope": "17O", "quadrupole_coupling_size_MHz": 5.2, "highest_NQR_line_MHz": 1.55}, "O6": {"Vzz_1e21_V_per_m2": 7.3, "asymmetry": 0.25, "isotope": "17O", "quadrupole_coupling_size_MHz": 4.52, "highest_NQR_line_MHz": 1.34}, "O7": {"Vzz_1e21_V_per_m2": 9.01, "asymmetry": 0.26, "isotope": "17O", "quadrupole_coupling_size_MHz": 5.58, "highest_NQR_line_MHz": 1.65}, "O8": {"Vzz_1e21_V_per_m2": 9.03, "asymmetry": 0.33, "isotope": "17O", "quadrupole_coupling_size_MHz": 5.59, "highest_NQR_line_MHz": 1.64}, "O9": {"Vzz_1e21_V_per_m2": 13.8, "asymmetry": 0.33, "isotope": "17O", "quadrupole_coupling_size_MHz": 8.55, "highest_NQR_line_MHz": 2.51}, "O10": {"Vzz_1e21_V_per_m2": 7.72, "asymmetry": 0.07, "isotope": "17O", "quadrupole_coupling_size_MHz": 4.78, "highest_NQR_line_MHz": 1.43}, "O11": {"Vzz_1e21_V_per_m2": 8.99, "asymmetry": 0.29, "isotope": "17O", "quadrupole_coupling_size_MHz": 5.57, "highest_NQR_line_MHz": 1.64}, "O12": {"Vzz_1e21_V_per_m2": 8.64, "asymmetry": 0.14, "isotope": "17O", "quadrupole_coupling_size_MHz": 5.35, "highest_NQR_line_MHz": 1.6}}}, "ground_state": {"method": "r²SCAN", "program": "dft", "energy_above_hull_meV_per_atom": 5, "magnetic_order": "none"}, "run_times": {"this_property": ["r²SCAN single point with electric field gradients (38 atoms, 75 k-points): 25 s on 16 vCPUs (AMD EPYC)."]}}